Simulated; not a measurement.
{"formula": "LaV2O6(IO3)", "space_group": "Pbcm", "property": "point defect", "of": {"defect": "Si on V's site", "site": ["V", "4c", 0.4726, 0.25, 0]}, "method": {"name": "HSE06 supercell at one k-point, with the atoms held where r²SCAN left them after a search in PBEsol, and corrected for its size", "program": "VASP 6.6.1, with our DFT code for the band gap and the permittivities, and pydefect 0.10.1 for the correction", "known_error": "Only two deep acceptors' levels were checked, which were 0.06 and 0.13 eV deeper than measured; it binds localised holes less deeply than our study in r²SCAN, by up to 2 eV in the widest gaps."}, "notes": ["VASP then ran HSE06 on three of the defect's structures and on the perfect cell, with the atoms held. Those are the states that were stable in r²SCAN or might become so, and the hybrid hasn't tested any other charge. The valence-band top is the perfect cell's highest level, moved by r²SCAN's step from its k-point to the true top, and the gap of 4.0 eV is HSE06's by our DFT code. These values leave out spin–orbit coupling, which hardly changes the ground state's gap.", "The remaining notes are on the crystal's structure and ground state.", "In our tests on thirteen oxides of pentavalent V, the gap in r²SCAN was from 13% narrower than the measured one to 30% wider, and more often wider."], "caution": "Some of these results are doubtful; see the notes after them.", "structure": {"cell": {"a": 7.105, "b": 14.63, "c": 7.285}, "sites": [["La", "4d", 0.1521, 0.0485, 0.25], ["V", "4c", 0.4726, 0.25, 0], ["V", "4d", 0.1789, 0.7711, 0.25], ["I", "4d", 0.2961, 0.4421, 0.25], ["O", "4c", 0.7442, 0.25, 0], ["O", "4d", 0.0095, 0.6951, 0.25], ["O", "4d", 0.0833, 0.8735, 0.25], ["O", "4d", 0.4619, 0.7768, 0.25], ["O", "4d", 0.4773, 0.9953, 0.25], ["O", "8e", 0.1761, 0.5082, 0.0718], ["O", "8e", 0.3404, 0.1591, 0.0416]], "relaxed_in": "r²SCAN", "starting_structure": "a measured one from the Crystallography Open Database"}, "values": {"stable_charges": null, "transition_levels": null}, "ground_state": {"method": "r²SCAN", "program": "our DFT code", "energy_above_hull_meV_per_atom": 0, "magnetic_order": "none"}, "notes_on_the_results": {"notes": ["Charges from +3 to −1 were calculated, in a supercell of 104 atoms whose images lie 10.2 Å apart. There, at one mean-value k-point, away from Γ, VASP relaxed 17 defect structures with PBEsol, and then, with r²SCAN, the best at each charge that the defect held. A relaxation stops, often at its first step in the second functional, once it is predicted to gain under 4 meV more in the first or 8 meV in the second, and that gain is counted. One that runs out of steps may have up to 50 meV left. The size correction (after Kumagai and Oba) uses a static permittivity of 12 to 22 by axis. Of two sites it is on the one that is lowest at a charge of −1, by 0.68 eV in PBEsol. Its other charges were started only there, and on another site its levels may differ.", "Its levels in HSE06 aren't settled, since not every run finished soundly.", "Counting from the valence-band top, the study from r²SCAN's energies, in the same gap, has (0/−1) at 1.39 eV. That study's energy at a charge of 0 isn't plain r²SCAN's, whose self-interaction tends to spread a carrier. The trapped hole's energy is taken from its orbital, as calculated in the same structure without that carrier.", "These further numbers aren't settled. By HSE06's own states, at 0 and −1, (0/−1) lies 1.19 eV above the valence-band top."]}, "run_times": {"this_property": ["Our DFT code, r²SCAN single point (52 atoms, 18 k-points): 28 s on 4 vCPUs (AMD EPYC).", "Our DFT code, HSE06 single point with band energies (52 atoms, 18 k-points, bands at 1 k-point): 7.7 min on 32 vCPUs (AMD EPYC).", "Our DFT code, r²SCAN single point with band energies (52 atoms, 24 k-points, bands at 4 k-points): 16 s on 16 vCPUs (AMD EPYC).", "Our DFT code, r²SCAN DFPT Γ-point phonons, permittivity and Born charges with their ground state (52 atoms, 24 k-points, further k-points of its own for the field's response): 6.4 min on 16 vCPUs (AMD EPYC).", "pydefect, finite-size charge corrections, 28 runs: 2 to 7 s each on 4 vCPUs, summing to 85 s.", "Its runs, timed or not, include those on the perfect crystal, and the semilocal search for the defect's structures."]}}